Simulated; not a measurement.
{"series": "on bare Cu(111): first SiMe₃L dissociates at its bond to L; and in this step the two parts join again and leave", "what_changes": "the ligand L", "about": "These values are gathered from the members' own records, and the series may have further members that aren't given here. A pair of members is compared in the methods that have both. The methods disagree on it if two put it in opposite orders, each by more than any stated margin, and it's otherwise too close to tell if one is within that margin. Signs are counted likewise. A percentage is null where the mean size is within the margin. Agreement between methods doesn't show that they're right.", "quantities": [{"quantity": "the barrier from the lowest earlier minimum on the surface to the saddle, in eV", "methods_and_checks": ["Plane-wave PAW DFT on slabs in the DFT code, with no zero-point terms. A learned potential proposed the structures, r²SCAN+rVV10 converged them, and any other method is a single point on those. This sort of step hasn't been checked against measurements. Where 17 of our saddles' energies from the gas were set against experiments, mostly for small molecules on silicon and metals, r²SCAN+rVV10 was off by 0.38 eV on average (70% of their mean size), and too low in 16. On the same structures the error was 0.30 eV (55%) in rev-vdW-DF2, 0.28 eV (51%) in RPBE. RPBE has no dispersion term, so can put a state that dispersion binds, as it does a large adsorbed molecule, far too high. The methods' agreement is therefore also counted without it."], "members": [{"member": "Cl", "r²SCAN+rVV10": 1.44, "rev-vdW-DF2": 1.19, "RPBE": 1.0}, {"member": "F", "r²SCAN+rVV10": 0.79, "rev-vdW-DF2": 0.64, "RPBE": 0.62}], "agreement": {"margin": 0.03, "all methods but RPBE": {"on_each_member's_sign": {"agree": 2, "disagree": 0}, "on_each_pair's_order": {"agree": 1, "disagree": 0}}, "all methods": {"on_each_member's_sign": {"agree": 2, "disagree": 0}, "on_each_pair's_order": {"agree": 1, "disagree": 0}}, "rev-vdW-DF2 against r²SCAN+rVV10": {"on_each_member's_sign": {"agree": 2, "disagree": 0}, "on_each_pair's_order": {"agree": 1, "disagree": 0}, "mean_difference": -0.2, "mean_absolute_difference_as_percent_of_the_mean_size": 17.9, "mean_absolute_difference_in_changes_between_members_as_percent_of_their_mean_size": 15.4}, "RPBE against r²SCAN+rVV10": {"on_each_member's_sign": {"agree": 2, "disagree": 0}, "on_each_pair's_order": {"agree": 1, "disagree": 0}, "mean_difference": -0.305, "mean_absolute_difference_as_percent_of_the_mean_size": 27.4, "mean_absolute_difference_in_changes_between_members_as_percent_of_their_mean_size": 41.5}}}, {"quantity": "the largest rise on the whole way from the reactants to the products, any desorption included, in eV", "methods_and_checks": ["Plane-wave PAW DFT on slabs in the DFT code, with no zero-point terms. A learned potential proposed the structures, r²SCAN+rVV10 converged them, and any other method is a single point on those. This sort of step hasn't been checked against measurements. Where 17 of our saddles' energies from the gas were set against experiments, mostly for small molecules on silicon and metals, r²SCAN+rVV10 was off by 0.38 eV on average (70% of their mean size), and too low in 16. On the same structures the error was 0.30 eV (55%) in rev-vdW-DF2, 0.28 eV (51%) in RPBE. RPBE has no dispersion term, so can put a state that dispersion binds, as it does a large adsorbed molecule, far too high. The methods' agreement is therefore also counted without it."], "members": [{"member": "Cl", "r²SCAN+rVV10": 1.44, "rev-vdW-DF2": 1.19, "RPBE": 1.0}, {"member": "F", "r²SCAN+rVV10": 0.79, "rev-vdW-DF2": 0.64, "RPBE": 0.62}], "agreement": {"margin": 0.03, "all methods but RPBE": {"on_each_member's_sign": {"agree": 2, "disagree": 0}, "on_each_pair's_order": {"agree": 1, "disagree": 0}}, "all methods": {"on_each_member's_sign": {"agree": 2, "disagree": 0}, "on_each_pair's_order": {"agree": 1, "disagree": 0}}, "rev-vdW-DF2 against r²SCAN+rVV10": {"on_each_member's_sign": {"agree": 2, "disagree": 0}, "on_each_pair's_order": {"agree": 1, "disagree": 0}, "mean_difference": -0.2, "mean_absolute_difference_as_percent_of_the_mean_size": 17.9, "mean_absolute_difference_in_changes_between_members_as_percent_of_their_mean_size": 15.4}, "RPBE against r²SCAN+rVV10": {"on_each_member's_sign": {"agree": 2, "disagree": 0}, "on_each_pair's_order": {"agree": 1, "disagree": 0}, "mean_difference": -0.305, "mean_absolute_difference_as_percent_of_the_mean_size": 27.4, "mean_absolute_difference_in_changes_between_members_as_percent_of_their_mean_size": 41.5}}}, {"quantity": "the reaction energy, in eV", "methods_and_checks": ["Plane-wave PAW DFT on slabs in the DFT code, with no zero-point terms. A learned potential proposed the structures, r²SCAN+rVV10 converged them, and any other method is a single point on those. This sort of step hasn't been checked against measurements. Where 17 of our saddles' energies from the gas were set against experiments, mostly for small molecules on silicon and metals, r²SCAN+rVV10 was off by 0.38 eV on average (70% of their mean size), and too low in 16. On the same structures the error was 0.30 eV (55%) in rev-vdW-DF2, 0.28 eV (51%) in RPBE. RPBE has no dispersion term, so can put a state that dispersion binds, as it does a large adsorbed molecule, far too high. The methods' agreement is therefore also counted without it."], "members": [{"member": "Cl", "r²SCAN+rVV10": 1.04, "rev-vdW-DF2": 0.59, "RPBE": -0.79}, {"member": "F", "r²SCAN+rVV10": -0.3, "rev-vdW-DF2": -0.71, "RPBE": -1.91}], "agreement": {"margin": 0.03, "all methods but RPBE": {"on_each_member's_sign": {"agree": 2, "disagree": 0}, "on_each_pair's_order": {"agree": 1, "disagree": 0}}, "all methods": {"on_each_member's_sign": {"agree": 1, "disagree": 1}, "on_each_pair's_order": {"agree": 1, "disagree": 0}}, "rev-vdW-DF2 against r²SCAN+rVV10": {"on_each_member's_sign": {"agree": 2, "disagree": 0}, "on_each_pair's_order": {"agree": 1, "disagree": 0}, "mean_difference": -0.43, "mean_absolute_difference_as_percent_of_the_mean_size": 64.2, "mean_absolute_difference_in_changes_between_members_as_percent_of_their_mean_size": 3.0}, "RPBE against r²SCAN+rVV10": {"on_each_member's_sign": {"agree": 1, "disagree": 1}, "on_each_pair's_order": {"agree": 1, "disagree": 0}, "mean_difference": -1.72, "mean_absolute_difference_as_percent_of_the_mean_size": 256.7, "mean_absolute_difference_in_changes_between_members_as_percent_of_their_mean_size": 16.4}}}]}